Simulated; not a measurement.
{"formula": "Sc4Co2Rh", "space_group": "R-3m", "property": "plasma frequency and Fermi velocity", "method": {"name": "r²SCAN", "program": "The DFT code and BoltzTraP2 26.3.1", "known_error": "In our tests on 28 metals, its plasma frequencies missed the measured ones by 13% in the median and were mostly too high, most of all in the magnets Fe and FeSn, at 1.7 and 2.6 times the measured."}, "notes": ["BoltzTraP2 interpolated the bands from 638 irreducible k-points. The sums over the Fermi surface are at 300 K, without spin–orbit coupling, averaged over magnetic domains. The plasma frequency is Drude's, unscreened. All electrons are taken to have one mean free path λ, which isn't calculated. Correlations that make electrons heavier are left out.", "These are the figures of the magnetic order that is given, and can change much with that order.", "The remaining notes are on the crystal's structure and ground state.", "r²SCAN puts the magnetic metals Cr, Fe and Co too low in energy beside many of their compounds, so one that has been made can seem unstable, most of all where that element is among its competing phases."], "caution": "The crystal's structure or ground state is in some doubt; see the notes after the results.", "values": {"plasma_frequency_eV": 2.22, "rms_fermi_velocity_1e5_m_per_s": 3.22, "resistivity_times_mean_free_path_1e-16_ohm_m2": 35.0, "lowest_plasma_frequency_eV": 2.18, "highest_plasma_frequency_eV": 2.31, "resistivity_times_mean_free_path_along_best_axis_1e-16_ohm_m2": 34.4, "resistivity_times_mean_free_path_along_worst_axis_1e-16_ohm_m2": 35.3}, "structure": {"cell": {"a": 4.44, "c": 21.595}, "sites": [["Sc", "6c", 0, 0, 0.1274], ["Sc", "6c", 0, 0, 0.3789], ["Co", "6c", 0, 0, 0.2531], ["Rh", "3a", 0, 0, 0]], "relaxed_in": "r²SCAN", "starting_structure": "a calculated one from the Alexandria database"}, "ground_state": {"method": "r²SCAN", "program": "dft", "energy_above_hull_meV_per_atom": 110, "magnetic_order": "antiferromagnetic"}, "notes_on_the_results": {"notes": ["The plasma frequency is 2.18 eV in the ab plane and 2.31 along c, with a root mean square of 2.22. On their own k-mesh, these sums have 0.32 states per eV and atom at the Fermi level.", "The resistivity times λ is 35.3 × 10⁻¹⁶ Ω m² in the ab plane and 34.4 along c, with a harmonic mean of 35.0.", "The remaining notes are on the crystal's structure and ground state.", "Only some starts reach its moments, and DFT often gives such a metal moments that the real one lacks, so this one's may not be real.", "In its magnetic order, a distortion strains the crystal by up to 0.5%, which is averaged out in the structure that is given."]}, "run_times": {"this_property": ["r²SCAN single point with band energies, 6 runs (14 atoms, 378 k-points, spin-polarised): from 40 s (bands at 91 k-points) to 90 s (bands at 320 k-points) on 16 vCPUs (AMD EPYC), summing to 7.2 min.", "BoltzTraP2, band interpolation and Boltzmann transport, 3 runs (14 atoms, 14 bands): from 4 s (91 irreducible k-points) to 6 s (638 irreducible k-points) on 4 vCPUs (AMD EPYC), summing to 15 s.", "Together these used 1.9 vCPU-hours."]}}